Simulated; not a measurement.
{"formula": "NaLiPaBr6", "space_group": "P-31c", "property": "relaxed structure and formation energy", "method": {"name": "r²SCAN+rVV10", "program": "dft", "known_error": "On compounds of Pa to Cm in our tests, with or without rVV10, it missed over 50 measured formation enthalpies by 0.07 to 0.08 eV per atom and 147 volumes by 2.2% on average. Its competing phases and elements may have used any of our builds. Put on one zero, their energies agreed within 0.13 meV per atom in nine of ten, but about one magnetic run in fifty ended in another state."}, "notes": ["A learned potential took the relaxation's first steps, and DFT finished it. No distortion of lower symmetry was looked for, except any that an order of spins or orbitals brings, so the crystal may be unstable against one.", "The values with spin–orbit coupling rest on a further run, with no atom moved and the spins started along c. All the others leave it out. With Pa to Cm we haven't tested the coupling's effect on the formation energy against measurement, and it can differ much between functionals and between programs.", "The hull is built from a list of measured and predicted phases of these elements, in the same method. Most of those were relaxed by a learned potential and then loosely by DFT, which in a few left the potential's cell as it was.", "In our tests the cohesive energies of Th to Cm missed by up to 1 eV per atom.", "Our list of phases has no other structure of this formula, so none was compared.", "Few compounds of Pa have been made, so a missing competing phase is likelier than usual.", "A partly filled 5f shell has several states in r²SCAN, and a calculation can end in one that is up to 0.1 eV per atom above the lowest, with another gap and another ranking of the magnetic orders.", "The moments on protactinium are the spins alone, without the orbital moment, which opposes the spin and is usually as large or larger. The real moments on protactinium, and their order, may be quite different, or they may vanish.", "Protactinium has no stable isotope, so this crystal is radioactive.", "With spin–orbit coupling a gap in r²SCAN+rVV10 is usually too narrow, so it needn't be nearer the real one than the gap without.", "r²SCAN+rVV10 can choose the wrong magnetic order, or give one to a crystal that really has none."], "caution": "Some of these results are doubtful; see the notes after them.", "structure": {"cell": {"a": 6.98, "c": 12.962}, "sites": [["Na", "2b", 0, 0, 0], ["Li", "2c", "1/3", "2/3", 0.25], ["Pa", "2d", "2/3", "1/3", 0.25], ["Br", "12i", 0.0074, 0.3531, 0.1276]], "relaxed_in": "r²SCAN+rVV10", "before_relaxation": {"source": "a calculated one from the Alexandria database", "space_group": "P-31c", "cell": {"a": 7.117, "c": 13.498}, "sites": [["Na", "2b", 0, 0, 0], ["Li", "2c", "1/3", "2/3", 0.25], ["Pa", "2d", "2/3", "1/3", 0.25], ["Br", "12i", 0.0024, 0.3534, 0.1318]]}}, "values": {"formation_energy_eV_per_atom": -1.731, "energy_above_hull_meV_per_atom": 3, "cohesive_energy_eV_per_atom": 3.79, "band_gap_eV": 1.27, "gap_is_direct": true, "least_direct_gap_eV": 1.27, "density_g_per_cm3": 4.5, "volume_Å3_per_atom": 30.39, "magnetic_order": "ferromagnetic", "kind_of_order_is_decided_in_this_method": false, "net_moment_μB_per_formula_unit": 1.0, "formation_energy_with_spin_orbit_eV_per_atom": -1.727, "band_gap_with_spin_orbit_eV": 1.03, "dimensions_of_bonding": 3, "is_polar": false, "nearest_neighbours_Å": {"Li–Br": 2.74, "Pa–Br": 2.8, "Na–Br": 2.95}, "neighbours": {"Na": "6 Br at 2.95 Å [NaBr₆ octahedron]", "Li": "6 Br at 2.74 Å [LiBr₆ octahedron]", "Pa": "6 Br at 2.80 Å [PaBr₆ octahedron, angles 85 to 92°]", "Br": "1 Li at 2.74 Å, 1 Pa at 2.80 Å and 1 Na at 2.95 Å"}, "lowest_mixture_of_other_formulas": [{"formula": "Na2PaBr6", "space_group": "P-31c", "share_of_atoms": 0.5, "formation_energy_eV_per_atom": -1.747, "structure_is_by_analogy": true}, {"formula": "Li2PaBr6", "space_group": "P-31c", "share_of_atoms": 0.5, "formation_energy_eV_per_atom": -1.72, "structure_is_by_analogy": true}], "energy_above_that_mixture_meV_per_atom": 3}, "notes_on_the_results": {"notes": ["The lowest orders that were compared lie within 1 meV per magnetic atom of each other, so in this method the crystal would order only below about 10 K, if at all, unless other pairs of spins couple more strongly.", "Through its 6 Br, Na shares corners with 6 Li and 6 Pa. Through its 6 Br, Li shares edges with 3 Pa, and corners with 6 Na. Through its 6 Br, Pa shares edges with 3 Li, and corners with 6 Na.", "The formation energy is relative to bcc Na, bcc Li, tetragonal Pa and solid Br₂.", "The magnetic order is undecided, since the lowest states are too close to rank with confidence.", "The band gap is direct, at M. Both edges of the gap belong to the majority spin. The valence bands are as high at Γ, to within 0.01 eV. r²SCAN puts the filled 5f levels of protactinium too high and the empty ones too low, so the real gap may be much wider than r²SCAN's, as it was by 1.5 to 2 eV in our tests of three dioxides."]}, "run_times": {"relaxation_and_ground_state": ["The learned potential PET-MAD, first guess at the structure, which DFT may not use (18 atoms): 12 s on 4 vCPUs (AMD EPYC).", "r²SCAN+rVV10 single point, 6 runs (18 atoms): from 9 s (12 k-points, light settings) to 24 s (32 k-points, spin-polarised) on 4 vCPUs (Intel Xeon), summing to 1.8 min.", "r²SCAN+rVV10 single point, 6 runs (spin-polarised): from 14 s (36 atoms, 6 k-points, light settings) to 27 s (36 atoms, 16 k-points, light settings) on 16 vCPUs (Intel Xeon), summing to 1.9 min.", "r²SCAN+rVV10 relaxation (18 atoms, 32 k-points, spin-polarised, 5 steps): 27 s on 16 vCPUs (Intel Xeon).", "r²SCAN+rVV10 single point with band energies, 3 runs (18 atoms, spin-polarised): from 10 s (12 k-points, bands at 11 k-points) to 39 s (75 k-points, bands at 24 k-points) on 16 vCPUs (Intel Xeon), summing to 73 s.", "r²SCAN+rVV10+SOC single point with band energies, 2 runs (18 atoms, 12 k-points): 55 s (bands at 11 k-points) and 55 s (with a search for the band edges over many further k-points) on 16 vCPUs (Intel Xeon).", "Together these used 94 vCPU-minutes."]}}